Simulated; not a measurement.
{"formula": "V3Rh6Ga", "space_group": "P2_1/m", "property": "magnetic ground state among collinear orders", "method": {"name": "r²SCAN", "program": "dft", "known_error": "On metals of V to Ni other than oxides and halides in our tests, it told rightly whether a magnet has a net moment or is an antiferromagnet in 82 of 96, made strong magnets' net moments 14% too large on average, and gave moments to 13 of 22 that have no magnetic order. Its competing phases and elements may have used any of our builds. Put on one zero, their energies agreed within 0.13 meV per atom in nine of ten, but about one magnetic run in fifty ended in another state."}, "notes": ["The moments are spins alone, and a site's is that within a sphere whose radius is about 0.4 of its atom's shortest bond.", "A label such as V1 counts that element's sites, in the structure's order.", "Plain r²SCAN's moments in the antiferromagnetic metals that we tested were about right where the measured ones are large, but 1 to 2 μB too high where those are about 2 μB or less. Plain r²SCAN also gives moments, small or large, to many metals that have no magnetic order."], "caution": "Some of these results are doubtful; see the notes after them.", "values": {"magnetic_order": "antiferromagnetic", "kind_of_order_is_decided_in_this_method": false, "net_moment_μB_per_formula_unit": 0.0, "site_moments_μB": {"V1": [0.67, -0.67], "V2": [0.62, -0.62], "V3": [0.98, -0.98], "Rh1": [0.05, -0.05], "Rh2": [0.07, -0.07], "Rh3": [0.08, -0.08], "Rh4": [0.12, -0.12], "Rh5": [0.06, -0.06]}, "list_of_orders": [{"order": "the ground state's order (spins opposed in none of the V2–V3 pairs at 2.67 Å, all of the V1–V1 pairs at 3.42 Å, all of the V2–V3 pairs at 3.62 Å and none of the V2–V2 pairs at 3.75 Å)", "energy_meV_per_magnetic_atom": -1.2}, {"order": "spins opposed in none of the V2–V3 pairs at 2.67 Å, all of the V1–V1 pairs at 3.42 Å, none of the V2–V3 pairs at 3.62 Å and none of the V2–V2 pairs at 3.75 Å", "energy_meV_per_magnetic_atom": -1.1}, {"order": "spins opposed in none of the V2–V3 pairs at 2.67 Å, none of the V1–V1 pairs at 3.42 Å, all of the V2–V3 pairs at 3.62 Å and none of the V2–V2 pairs at 3.75 Å", "energy_meV_per_magnetic_atom": -0.6}, {"order": "parallel spins", "energy_meV_per_magnetic_atom": 0}, {"order": "spins opposed in all of the V2–V3 pairs at 2.67 Å, all of the V1–V1 pairs at 3.42 Å, none of the V2–V3 pairs at 3.62 Å and all of the V2–V2 pairs at 3.75 Å", "energy_meV_per_magnetic_atom": 36}]}, "structure": {"cell": {"a": 7.204, "b": 4.297, "c": 9.45, "beta": 111.82}, "sites": [["V", "2e", 0.0211, 0.25, 0.366], ["V", "2e", 0.2768, 0.25, 0.9753], ["V", "2e", 0.8924, 0.25, 0.7885], ["Rh", "2e", 0.169, 0.25, 0.6665], ["Rh", "2e", 0.3371, 0.25, 0.2913], ["Rh", "2e", 0.5777, 0.25, 0.8672], ["Rh", "2e", 0.6577, 0.25, 0.1726], ["Rh", "2e", 0.7577, 0.25, 0.4964], ["Rh", "2e", 0.9562, 0.25, 0.0708], ["Ga", "2e", 0.4613, 0.25, 0.5843]], "relaxed_in": "r²SCAN", "starting_structure": "a calculated one from the Alexandria database"}, "ground_state": {"method": "r²SCAN", "program": "dft", "energy_above_hull_meV_per_atom": 35}, "notes_on_the_results": {"notes": ["By their coarse meshes of k-points, the list's energies can be several meV off.", "The magnetic order is undecided, since the lowest states are too close to rank with confidence. One of them has a net moment of 1.9 μB per formula unit, and the values are for another. Spins are parallel out to 2.80 Å, and opposed in all of the V1–V1 pairs at 3.42 Å and in all of the V2–V3 pairs at 3.62 Å. The spins form (1 0 −2) layers 1.7 to 2.8 Å apart, two up and two down.", "This is the lowest state found from 41 collinear starts. The list's distances and energies, per V, are from rougher runs with fewer k-points, on the structure relaxed from parallel spins. With the full k-points, and relaxed only where that promised a gain, this state lies 1.1 meV per V below parallel spins. Relaxing this order promised next to no gain, so its structure is the one to which the parallel start relaxed. The list leaves out further states, from +2.8 up."]}}